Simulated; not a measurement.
{"formula": "C12H11N3O", "space_group": "P2_1", "property": "electric field gradients and quadrupole couplings", "method": {"name": "r²SCAN+rVV10", "program": "dft", "known_error": "In our tests on 74 crystals, 83 quadrupole couplings of various elements lay typically 10% from the measured ones, and within 25% four times in five, though small ones can be far off."}, "notes": ["The gradients are for atoms at rest. Vzz is the tensor's principal value of largest size. A coupling is the size of eQVzz/h, for the isotope's tabulated quadrupole moment Q (Stone, IAEA, INDC(NDS)-0833, 2021). A site's number counts its element's sites in the structure's order.", "Our tests had no ²H, and no ¹⁴N in a molecule. Where water or a CH₃, NH₃ or NH₄ group turns, a measured coupling is an average, and can be far smaller.", "The remaining notes are on the crystal's structure and ground state.", "In a crystal of molecules, the gap in r²SCAN+rVV10 was typically 35 to 45% narrower than by G₀W₀ in our tests."], "caution": "Some of these results are doubtful; see the notes after them.", "values": {"sites": {"C1": {"Vzz_1e21_V_per_m2": 2.69, "asymmetry": 0.86}, "C2": {"Vzz_1e21_V_per_m2": 3.3, "asymmetry": 0.24}, "C3": {"Vzz_1e21_V_per_m2": -2.68, "asymmetry": 0.41}, "C4": {"Vzz_1e21_V_per_m2": 2.82, "asymmetry": 0.22}, "C5": {"Vzz_1e21_V_per_m2": 2.97, "asymmetry": 0.17}, "C6": {"Vzz_1e21_V_per_m2": 3.09, "asymmetry": 0.23}, "C7": {"Vzz_1e21_V_per_m2": 1.9, "asymmetry": 0.3}, "C8": {"Vzz_1e21_V_per_m2": 2.92, "asymmetry": 0.15}, "C9": {"Vzz_1e21_V_per_m2": 2.89, "asymmetry": 0.14}, "C10": {"Vzz_1e21_V_per_m2": 2.91, "asymmetry": 0.14}, "C11": {"Vzz_1e21_V_per_m2": 2.01, "asymmetry": 0.29}, "C12": {"Vzz_1e21_V_per_m2": 3.08, "asymmetry": 0.93}, "H1": {"Vzz_1e21_V_per_m2": 2.86, "asymmetry": 0.04, "isotope": "2H", "quadrupole_coupling_size_MHz": 0.198, "highest_NQR_line_MHz": 0.15}, "H2": {"Vzz_1e21_V_per_m2": 2.89, "asymmetry": 0.06, "isotope": "2H", "quadrupole_coupling_size_MHz": 0.2, "highest_NQR_line_MHz": 0.153}, "H3": {"Vzz_1e21_V_per_m2": 2.77, "asymmetry": 0.06, "isotope": "2H", "quadrupole_coupling_size_MHz": 0.191, "highest_NQR_line_MHz": 0.146}, "H4": {"Vzz_1e21_V_per_m2": 2.91, "asymmetry": 0.03, "isotope": "2H", "quadrupole_coupling_size_MHz": 0.201, "highest_NQR_line_MHz": 0.152}, "H5": {"Vzz_1e21_V_per_m2": 2.81, "asymmetry": 0.09, "isotope": "2H", "quadrupole_coupling_size_MHz": 0.194, "highest_NQR_line_MHz": 0.15}, "H6": {"Vzz_1e21_V_per_m2": 2.92, "asymmetry": 0.05, "isotope": "2H", "quadrupole_coupling_size_MHz": 0.202, "highest_NQR_line_MHz": 0.154}, "H7": {"Vzz_1e21_V_per_m2": 2.89, "asymmetry": 0.06, "isotope": "2H", "quadrupole_coupling_size_MHz": 0.199, "highest_NQR_line_MHz": 0.153}, "H8": {"Vzz_1e21_V_per_m2": 3.35, "asymmetry": 0.16, "isotope": "2H", "quadrupole_coupling_size_MHz": 0.231, "highest_NQR_line_MHz": 0.183}, "H9": {"Vzz_1e21_V_per_m2": 2.88, "asymmetry": 0.06, "isotope": "2H", "quadrupole_coupling_size_MHz": 0.199, "highest_NQR_line_MHz": 0.153}, "H10": {"Vzz_1e21_V_per_m2": 2.83, "asymmetry": 0.09, "isotope": "2H", "quadrupole_coupling_size_MHz": 0.196, "highest_NQR_line_MHz": 0.151}, "H11": {"Vzz_1e21_V_per_m2": 3.58, "asymmetry": 0.16, "isotope": "2H", "quadrupole_coupling_size_MHz": 0.247, "highest_NQR_line_MHz": 0.196}, "O": {"Vzz_1e21_V_per_m2": 22.2, "asymmetry": 0.78, "isotope": "17O", "quadrupole_coupling_size_MHz": 13.7, "highest_NQR_line_MHz": 3.77}, "N1": {"Vzz_1e21_V_per_m2": -8.14, "asymmetry": 0.85, "Vzz_axis": "at 69° to its shortest bond (to N)", "isotope": "14N", "quadrupole_coupling_size_MHz": 4.02, "highest_NQR_line_MHz": 3.87}, "N2": {"Vzz_1e21_V_per_m2": 2.89, "asymmetry": 0.24, "Vzz_axis": "at 13° to its shortest bond (to O)", "isotope": "14N", "quadrupole_coupling_size_MHz": 1.43, "highest_NQR_line_MHz": 1.16}, "N3": {"Vzz_1e21_V_per_m2": -7.86, "asymmetry": 0.27, "Vzz_axis": "at 77° to the line to its nearest atom, an H", "isotope": "14N", "quadrupole_coupling_size_MHz": 3.89, "highest_NQR_line_MHz": 3.17}}}, "structure": {"cell": {"a": 8.795, "b": 6.069, "c": 10.172, "beta": 115.34}, "sites": [["C", "2a", 0.1105, 0, 0.1814], ["C", "2a", 0.1209, 0.7905, 0.1297], ["C", "2a", 0.1437, 0.7536, 0.6616], ["C", "2a", 0.1771, 0.5912, 0.5793], ["C", "2a", 0.2122, 0.9642, 0.6718], ["C", "2a", 0.2326, 0.159, 0.2], ["C", "2a", 0.2541, 0.7396, 0.0975], ["C", "2a", 0.2747, 0.6426, 0.5067], ["C", "2a", 0.3145, 0.0112, 0.6023], ["C", "2a", 0.345, 0.8514, 0.5185], ["C", "2a", 0.3652, 0.1083, 0.1671], ["C", "2a", 0.3789, 0.897, 0.1157], ["H", "2a", 0.0262, 0.6687, 0.1184], ["H", "2a", 0.1218, 0.4292, 0.5679], ["H", "2a", 0.1809, 0.0899, 0.7317], ["H", "2a", 0.222, 0.3208, 0.2397], ["H", "2a", 0.264, 0.5761, 0.0586], ["H", "2a", 0.2944, 0.5181, 0.4392], ["H", "2a", 0.3679, 0.1748, 0.6119], ["H", "2a", 0.38, 0.4271, 0.8665], ["H", "2a", 0.4204, 0.8901, 0.4606], ["H", "2a", 0.4607, 0.231, 0.1815], ["H", "2a", 0.4767, 0.1868, 0.9371], ["O", "2a", 0.1386, 0.3984, 0.8138], ["N", "2a", 0.0232, 0.7262, 0.7167], ["N", "2a", 0.0251, 0.5437, 0.7801], ["N", "2a", 0.4916, 0.348, 0.9199]], "relaxed_in": "r²SCAN+rVV10", "starting_structure": "a measured one from the Crystallography Open Database"}, "ground_state": {"method": "r²SCAN+rVV10", "program": "dft", "energy_above_hull_meV_per_atom": 280, "magnetic_order": "none"}, "notes_on_the_results": {"notes": ["By Löwdin's projections, N1's p orbital along the axis of Vzz holds 1.54 electrons, and the two across it 1.13 each on average; N2's p orbital along the axis of Vzz holds 1.00 electrons, and the two across it 1.20 each on average; N3's p orbital along the axis of Vzz holds 1.69 electrons, and the two across it 1.27 each on average. These counts move charge from anions to cations, so they compare only between sites with like neighbours, and to about 0.03 electron. In our tests such counts followed large changes of a gradient, but not always those of about 10%.", "Where the asymmetry is near 1, Vzz's sign and axis say little.", "The remaining notes are on the crystal's structure and ground state.", "Its volume ends 8% smaller than in the measured structure from which it began. The calculation leaves out thermal and zero-point expansion."]}, "run_times": {"this_property": ["r²SCAN+rVV10 single point with electric field gradients (54 atoms, 72 k-points): 14 s on 16 vCPUs (AMD EPYC).", "r²SCAN+rVV10 single point (54 atoms, 72 k-points): 32 s on 16 vCPUs (Intel Xeon).", "Together these used 12 vCPU-minutes."]}}